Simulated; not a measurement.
{"formula": "CsNd(SeO3)2", "space_group": "C2/c", "property": "electric field gradients and quadrupole couplings", "method": {"name": "r²SCAN", "program": "our DFT code", "known_error": "In our tests on 74 crystals, 83 quadrupole couplings of various elements lay typically 10% from the measured ones, and within 25% four times in five, though small ones can be far off."}, "notes": ["The gradients are for atoms at rest. Vzz is the tensor's principal value of largest size. A coupling is the size of eQVzz/h, for the isotope's tabulated quadrupole moment Q (Stone, IAEA, INDC(NDS)-0833, 2021). A site's number counts its element's sites in the structure's order.", "Any hyperfine field from the 4f moments of Nd is left out.", "The remaining notes are on the crystal's structure and ground state.", "Nd is calculated as trivalent, with its 4f electrons held in the core, so their moment and levels are left out. Its PAW file is pslibrary's, regenerated with an added f projector that was set by agreement with VASP.", "The gap in r²SCAN is usually too narrow, but the 4f levels that are left out, above all Pr's and Tb's, can really lie inside a wide gap, and make the real one narrower still."], "values": {"sites": {"Cs": {"Vzz_1e21_V_per_m2": -9.45, "asymmetry": 0.34, "isotope": "133Cs", "quadrupole_coupling_size_MHz": 0.784, "highest_NQR_line_MHz": 0.166}, "Nd": {"Vzz_1e21_V_per_m2": null}, "Se": {"Vzz_1e21_V_per_m2": -34.8, "asymmetry": 0.18}, "O1": {"Vzz_1e21_V_per_m2": 13.2, "asymmetry": 0.06, "Vzz_axis": "towards a neighbouring Se", "isotope": "17O", "quadrupole_coupling_size_MHz": 8.19, "highest_NQR_line_MHz": 2.46}, "O2": {"Vzz_1e21_V_per_m2": 13.6, "asymmetry": 0.2, "Vzz_axis": "towards a neighbouring Se", "isotope": "17O", "quadrupole_coupling_size_MHz": 8.4, "highest_NQR_line_MHz": 2.5}, "O3": {"Vzz_1e21_V_per_m2": 13.7, "asymmetry": 0.12, "Vzz_axis": "towards a neighbouring Se", "isotope": "17O", "quadrupole_coupling_size_MHz": 8.51, "highest_NQR_line_MHz": 2.54}}}, "structure": {"cell": {"a": 8.95, "b": 10.738, "c": 7.941, "beta": 109.34}, "sites": [["Cs", "4e", 0, 0.1611, 0.25], ["Nd", "4e", 0, 0.5562, 0.25], ["Se", "8f", 0.2086, 0.121, 0.804], ["O", "8f", 0.093, 0.3916, 0.0668], ["O", "8f", 0.1798, 0.2729, 0.7494], ["O", "8f", 0.2326, 0.0508, 0.6235]], "relaxed_in": "r²SCAN", "starting_structure": "a calculated one from the Alexandria database"}, "ground_state": {"method": "r²SCAN", "program": "our DFT code", "energy_above_hull_meV_per_atom": 0, "magnetic_order_without_4f_moments": "none"}, "notes_on_the_results": {"notes": ["In 10²¹ V/m², Vzz comes out as −8.53 (asymmetry 0.69) at Nd. That isn't given as a value, since the 4f electrons are frozen as a round shell, which leaves out their own gradient.", "By Löwdin's projections, O1's p orbital along the axis of Vzz holds 1.41 electrons, and the two across it 1.77 each on average; O2's p orbital along the axis of Vzz holds 1.40 electrons, and the two across it 1.77 each on average; O3's p orbital along the axis of Vzz holds 1.40 electrons, and the two across it 1.77 each on average. These counts move charge from anions to cations, so they compare only between sites with like neighbours, and to about 0.03 electron. In our tests such counts followed large changes of a gradient, but not always those of about 10%."]}, "run_times": {"this_property": ["Our DFT code, r²SCAN single point with electric field gradients (20 atoms, 128 k-points): 24 s on 16 vCPUs (Intel Xeon).", "Our DFT code, r²SCAN single point (20 atoms, 128 k-points): 37 s on 16 vCPUs (Intel Xeon).", "Together these used 16 vCPU-minutes."]}}